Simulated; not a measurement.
{"material": "amorphous Zr₅₄La₄₆ oxide", "nominal_atomic_percent": {"La": 16.61, "O": 63.9, "Zr": 19.49}, "how_its_cells_were_made": "The learned potential PET-MAD-S 1.6 cooled 6 melts of about 97 atoms (starting temperature 3900 to 4500 K) at 87 to 270 K/ps, with its pressure corrected to DFT's, to 45% of their starting temperature, and then to 300 K in a few ps. VASP, in r²SCAN+rVV10 without spin, then relaxed each glass's atoms and volume at 0 K. Springs kept the hot anions from pairing. So fast a quench leaves more disorder than a real glass has, and the composition may really crystallise or unmix.", "cell": "Number 3 of 6. One cell's values scatter about the glass's.", "atoms_in_the_cell": {"La": 16, "O": 62, "Zr": 19}, "structure": {"method": "A learned potential's quench, last relaxed in r²SCAN+rVV10 by our DFT code.", "cubic_cell_side_angstrom": 11.269, "positions_angstrom": {"La": [[10.94, 10.58, 1.96], [6.29, 9.31, 9.55], [4.75, 1.72, 9.87], [8.49, 6.61, 0.49], [5.58, 3.67, 7.1], [10.19, 3.49, 2.25], [2.54, 4.61, 4.81], [4.19, 10.74, 1.62], [10.58, 2.28, 10.05], [7.4, 5.27, 3.95], [4.02, 11.05, 6.77], [4.07, 6.25, 9.31], [8.9, 1.06, 4.54], [2.59, 8.59, 4.23], [10.77, 6.98, 3.98], [6.85, 9.13, 3.79]], "O": [[9.32, 5.7, 2.59], [3.79, 2.18, 7.71], [6.24, 0.26, 3.01], [7.9, 4.69, 6.42], [5.74, 5.95, 7.54], [4.62, 3.64, 5.05], [3.18, 0.8, 11.24], [8.7, 1.81, 2.23], [5.73, 0.14, 8.37], [4.43, 8.53, 2.51], [9.07, 3.8, 11.22], [10.36, 10.66, 6.07], [1.58, 7.18, 9.1], [11.14, 0.01, 8.92], [0.86, 8.01, 6.22], [6.02, 10.89, 0.12], [3.7, 0.9, 4.73], [6.34, 2.39, 0.35], [3.42, 6.81, 5.52], [2.06, 0.19, 2.53], [0.75, 3.67, 0.76], [7.25, 2.47, 8.83], [3.29, 3.69, 0.5], [0.24, 5.25, 5.7], [7.36, 8.15, 7.49], [4.18, 1.98, 2.26], [7.78, 5.68, 9.61], [1.53, 5.92, 3.16], [1.67, 1.97, 9.51], [0.44, 6.52, 0.66], [0.54, 0.98, 0.43], [8.48, 8.57, 10.54], [1.82, 10.56, 5.56], [4.55, 8.36, 8.15], [8.95, 8.14, 4.95], [3.07, 6.68, 0.27], [4.16, 5.37, 2.36], [4.76, 9.31, 5.32], [9.11, 2.01, 6.8], [6.43, 7.03, 4.97], [1.45, 2.45, 5.93], [8.56, 10.3, 2.4], [6.38, 3.37, 3.11], [1.72, 2.9, 3.16], [6.39, 1.66, 5.89], [0.13, 9.51, 10.93], [0.58, 8.74, 3.03], [8.31, 10.55, 8.39], [9.08, 0.25, 11.04], [10.38, 8.81, 8.08], [2.68, 9.53, 11.17], [10.99, 0.93, 3.67], [5.53, 7.49, 10.81], [7.63, 10.64, 5.79], [5.21, 4.09, 9.55], [11.12, 3.54, 8.1], [2.29, 10.52, 8.34], [6.95, 7.29, 2.2], [9.91, 5.97, 7.59], [6.42, 5.11, 0.73], [2.35, 4.96, 7.6], [9.48, 3.54, 4.52]], "Zr": [[7.61, 0.45, 1.24], [1.98, 5.27, 1.33], [1.63, 1.09, 4.36], [0.6, 10.0, 7.17], [0.63, 6.4, 7.4], [7.5, 0.9, 7.5], [7.21, 3.84, 10.42], [5.06, 7.56, 6.33], [5.31, 1.87, 4.1], [9.7, 9.98, 9.8], [5.09, 6.97, 1.42], [8.9, 9.29, 6.58], [9.87, 3.94, 6.46], [1.45, 7.91, 10.93], [1.63, 11.1, 10.19], [1.87, 2.98, 7.81], [5.12, 3.68, 1.54], [2.13, 2.11, 1.28], [7.86, 6.26, 7.75]]}}, "density": {"method": "The volume that VASP's r²SCAN+rVV10 gave after the learned potential's quench.", "known_error": "It was 4% from the measured density (root mean square) in 45 oxide glasses and dense films.", "g_per_cm3": 5.74}, "thermal_conductivity": {"method": "Calculated by the harmonic theory of Allen and Feldman, in r²SCAN+rVV10 without spin, by our plane-wave PAW DFT code. That relaxed the cell's atoms again at its volume, to 0.003 eV/Å, and found its force constants by perturbation theory, at 500 eV and Γ. They were interpolated to 4×4×4 wavevectors, with the long-ranged forces of the Born charges. A mode's diffusivity sums its couplings to the others by the heat flux, and we gave that sum's delta function a Gaussian's standard deviation of 1 meV, which is four spacings of the lower half of the modes. The modes have Bose–Einstein statistics, and the structure is frozen at every temperature. Anharmonicity, the long free paths of sound waves, any electrons' heat and a film's interfaces are left out.", "known_error": "It usually reads low, and it failed its check on films. For about 55 bulk oxide glasses at room temperature, it gave a median 0.8 of the measured value, and 0.65 to 1.1 for eight in ten. About a quarter of those were measured as diffusivities, which we multiplied by our own heat capacities. For 19 oxide and nitride films the median was 0.8 too, but that range was 0.5 to 1.6, and it predicted the changes between one laboratory's films no better than assuming none. In–Zn and In–Ga–Zn oxides read 0.45 to 0.75, and no oxide of Hf or Zr could be checked. Other temperatures are nearly unchecked, and the cold values can be much lower still, as Si₃N₄'s was at 100 K.", "cautions": ["Some of these results are doubtful; see the notes after them."], "at_300_k_w_per_m_k": 0.807, "along_x_y_and_z_at_300_k_w_per_m_k": [0.787, 0.829, 0.803], "by_temperature_w_per_m_k": {"100 K": 0.423, "150 K": 0.578, "200 K": 0.684, "250 K": 0.757, "300 K": 0.807, "400 K": 0.866, "500 K": 0.898, "600 K": 0.916}, "notes_on_the_results": {"cautions": ["In this cell, some interpolated modes away from Γ are imaginary, and are left out."]}}, "dielectric_response": {"method": "Perturbation theory in r²SCAN+rVV10 by our DFT code, on a shifted 2×2×2 mesh, with the ions' part from the harmonic modes at Γ. One soft mode can dominate that part in a cell.", "known_error": "These weren't themselves checked against measurements. In 356 oxide cells both constants were a median 2% above those of a method in VASP, whose static constant erred by about 25% against measured oxides. That one was 1.6 to 1.8 times too high for five of nine films with much La or Zr, and only 0.4 to 0.6 of the four highest measured constants, those of Nb₂O₅, SrTa₂O₆, LaLuO₃ and a bismuth borate.", "electronic_dielectric_constant": 4.35, "static_dielectric_constant": 25.2, "mean_born_charges_e": {"La": 4.23, "O": -2.61, "Zr": 4.97}}, "notes_on_the_results": {"remarks": ["1 of the 6 melts showed Bragg peaks at first, and ended amorphous only when cooled again, faster."]}, "run_times": ["r²SCAN+rVV10 relaxation, perturbation theory with a field and Allen–Feldman sums in our DFT code (97 atoms): 650 s on 16 vCPUs (AMD EPYC)."]}